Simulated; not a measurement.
{"formula": "Pd4GaSi", "space_group": "Pnma", "property": "plasma frequency and Fermi velocity", "method": {"name": "r²SCAN", "program": "The DFT code and BoltzTraP2 26.3.1", "known_error": "In our tests on 28 metals, its plasma frequencies missed the measured ones by 13% in the median and were mostly too high, most of all in the magnets Fe and FeSn, at 1.7 and 2.6 times the measured."}, "notes": ["BoltzTraP2 interpolated the bands from 1890 irreducible k-points. The sums over the Fermi surface are at 300 K, without spin–orbit coupling. The plasma frequency is Drude's, unscreened. All electrons are taken to have one mean free path λ, which isn't calculated. Correlations that make electrons heavier are left out."], "structure": {"cell": {"a": 6.581, "b": 3.523, "c": 15.084}, "sites": [["Pd", "4c", 0.0074, 0.25, 0.0687], ["Pd", "4c", 0.0593, 0.25, 0.7872], ["Pd", "4c", 0.117, 0.25, 0.3486], ["Pd", "4c", 0.1382, 0.25, 0.5499], ["Ga", "4c", 0.2494, 0.25, 0.1917], ["Si", "4c", 0.2507, 0.25, 0.941]], "relaxed_in": "r²SCAN", "starting_structure": "a calculated one from the Alexandria database"}, "values": {"plasma_frequency_eV": 4.6, "rms_fermi_velocity_1e5_m_per_s": 6.14, "resistivity_times_mean_free_path_1e-16_ohm_m2": 15.2, "lowest_plasma_frequency_eV": 3.95, "highest_plasma_frequency_eV": 5.42, "resistivity_times_mean_free_path_along_best_axis_1e-16_ohm_m2": 11.1, "resistivity_times_mean_free_path_along_worst_axis_1e-16_ohm_m2": 20.4}, "ground_state": {"method": "r²SCAN", "program": "dft", "energy_above_hull_meV_per_atom": 0, "magnetic_order": "none"}, "notes_on_the_results": {"notes": ["The plasma frequency is 5.42 eV along b, 4.30 along a and 3.95 along c, with a root mean square of 4.60. On their own k-mesh, these sums have 0.31 states per eV and atom at the Fermi level.", "The resistivity times λ is 11.1 × 10⁻¹⁶ Ω m² along b, 17.3 along a and 20.4 along c, with a harmonic mean of 15.2."]}, "run_times": {"this_property": ["r²SCAN single point with band energies, 13 runs (24 atoms, 140 k-points): from 18 s (bands at 56 k-points) to 2.9 min (bands at 360 k-points) on 16 vCPUs, summing to 23 min.", "BoltzTraP2, band interpolation and Boltzmann transport, 5 runs (24 atoms): from 4 s (7 bands, 56 irreducible k-points) to 22 s (9 bands, 1,890 irreducible k-points) on 4 vCPUs (AMD EPYC), summing to 50 s.", "Together these used 6.3 vCPU-hours."]}}